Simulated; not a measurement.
{"formula": "InAl2As3", "space_group": "Cc", "property": "point defect", "of": {"defect": "In on Al's site", "site": ["Al", "4a", 0.0007, 0.2534, 0.5007]}, "method": {"name": "HSE06 supercell at one k-point, with the atoms held where r²SCAN+rVV10 left them after a search in PBEsol, and corrected for its size", "program": "VASP 6.6.1, with our DFT code for the band gap and the permittivities, and pydefect 0.10.1 for the correction", "known_error": "This sort of defect wasn't checked systematically, but donors' levels deeper than 0.1 eV were 0.3 eV from measured ones on average, and anion vacancies' 0.5 eV."}, "notes": ["Charges from +2 to −2 were calculated, in a supercell of 48 atoms whose images lie 10.8 Å apart. There, at one mean-value k-point, away from Γ, VASP relaxed 13 defect structures with PBEsol, and then, with r²SCAN+rVV10, the best at each charge that the defect held. A relaxation stops, often at its first step in the second functional, once it is predicted to gain under 4 meV more in the first or 8 meV in the second, and that gain is counted. One that runs out of steps may have up to 50 meV left. The size correction (after Kumagai and Oba) uses a static permittivity of 11.4 to 11.6 by axis. Of two sites it is on the one that is lowest at a charge of 0, by 0.02 eV in PBEsol. Its other charges were started only there, and on another site its levels may differ.", "VASP then ran HSE06 on one of the defect's structures and on the perfect cell, with the atoms held. Those are the states that were stable in r²SCAN or might become so, and the hybrid hasn't tested any other charge. The valence-band top is the perfect cell's highest level, moved by r²SCAN's step from its k-point to the true top, and the gap of 2.0 eV is HSE06's by our DFT code.", "An electron that might trap itself beside it wasn't sought. Only the nearest neighbours are listed, so longer bonds may be left out.", "The remaining notes are on the crystal's structure and ground state.", "The gap in r²SCAN+rVV10 is typically 20 to 30% too narrow, by our tests."], "values": {"host_band_gap_eV": 2.04, "stable_charges": [0], "transition_levels": []}, "structure": {"cell": {"a": 7.094, "b": 12.304, "c": 7.09, "beta": 109.35}, "sites": [["In", "4a", 0, 0.0862, 0], ["Al", "4a", 0.0007, 0.2534, 0.5007], ["Al", "4a", 0.0006, 0.4172, 1], ["As", "4a", 0.1075, 0.4178, 0.3675], ["As", "4a", 0.1329, 0.2605, 0.8693], ["As", "4a", 0.1367, 0.0926, 0.3901]], "relaxed_in": "r²SCAN+rVV10", "starting_structure": "a calculated one from the Alexandria database"}, "ground_state": {"method": "r²SCAN+rVV10", "program": "our DFT code", "energy_above_hull_meV_per_atom": 3, "magnetic_order": "none"}, "notes_on_the_results": {"notes": ["The defect is neutral at every Fermi level, with no level found in the gap. No positive state was found to be stable in the gap. No negative state was found to be stable in the gap.", "Counting from the valence-band top, the study from r²SCAN+rVV10's energies, in the same gap, has no level in the gap.", "At a charge of 0, it has 4 As at 2.59 to 2.62 Å, where Al had 4 As at 2.44 to 2.47 Å."]}, "run_times": {"this_property": ["Our DFT code, r²SCAN single point, 2 runs (12 atoms): 22 s (36 k-points) and 24 s (135 k-points) on 4 vCPUs.", "Our DFT code, r²SCAN single point with band energies, 3 runs (12 atoms): from 26 s (4×4×4 k-mesh, bands at 4 k-points) to 30 s (36 k-points, bands at 64 k-points) on 4 vCPUs (Intel Xeon), summing to 83 s.", "Our DFT code, HSE06 single point with band energies (12 atoms, 36 k-points, bands at 2 k-points): 85 s on 16 vCPUs (AMD EPYC).", "Our DFT code, r²SCAN DFPT Γ-point phonons, permittivity and Born charges with their ground state (12 atoms, 60 k-points, 6×6×6 k-mesh for the density and further k-points of its own for the field's response): 10 min on 4 vCPUs (Intel Xeon 6975P-C).", "pydefect, finite-size charge corrections, 11 runs: 2 to 3 s each on 4 vCPUs, summing to 24 s.", "Its runs, timed or not, include those on the perfect crystal, and the semilocal search for the defect's structures."]}}